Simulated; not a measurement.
{"formula": "La2Pd3AgGa4", "space_group": "P-4m2", "property": "orbital make-up of the electronic states", "method": {"name": "r²SCAN, with Löwdin's projections of the states", "program": "our DFT code", "known_error": "In our tests on 61 crystals, our DFT code and VASP agreed within 0.05 eV on a centre and 1 point on a share nine times in ten, but another choice of orbitals often changes a share by 10 to 60% of itself, and typically moves a centre by 0.1 eV, or by 0.3 for an early metal's d and 0.7 for a metal's p."}, "notes": ["Our DFT code projects the states on free atoms' orbitals, made orthogonal by Löwdin's method, and our own script averages over energy, so counts and shares are approximate.", "A shell's centre is the mean energy of the middle 80% of its filled states, over all its element's atoms, and its marks are the means around their 10% and 90% points. Its count includes its share of the bonds, so a formally empty shell has one too.", "Energies are from the Fermi level, and states are counted down to −12 eV, or −17 for La 5d, Ga 4s and Ga 4p. A shell may have gaps between its marks, so its centre is a mean and needn't be a level. Weight in a distant band can pull a mark far out, and the centre too.", "Densities of states are of both spins, and are converged to about 5%, except beside narrow peaks and in dips. Those at the Fermi level are averaged over about 0.1 eV, so beside a steep edge they take in its tail.", "The rest of the states lies in shells that aren't named, such as most elements' outer s, or in no orbital, as between the atoms. Most metals' empty p shells aren't projected on, so their neighbours' counts and shares take in part of that weight.", "The d shell of La is wide enough to take in part of the neighbours' states, so its weight in the filled states and at the Fermi level can be too high.", "The f shell of La is empty in the free atom, so its count is mixed in from other states, and its weight in the filled states and at the Fermi level depends much on the projection."], "values": {"filled_shells": {"La 5d": {"electrons_per_atom": 2.0, "centre_eV": -2.32, "lower_mark_eV": -6.7, "upper_mark_eV": -0.2}, "La 4f": {"electrons_per_atom": 0.2, "centre_eV": -1.71, "lower_mark_eV": -4.9, "upper_mark_eV": -0.2}, "Pd 4d": {"electrons_per_atom": 9.2, "centre_eV": -3.37, "lower_mark_eV": -4.7, "upper_mark_eV": -2.1}, "Ag 4d": {"electrons_per_atom": 9.7, "centre_eV": -5.35, "lower_mark_eV": -6.2, "upper_mark_eV": -4.2}, "Ga 4s": {"electrons_per_atom": 1.2, "centre_eV": -6.46, "lower_mark_eV": -8.2, "upper_mark_eV": -1.7}, "Ga 4p": {"electrons_per_atom": 2.1, "centre_eV": -2.52, "lower_mark_eV": -5.8, "upper_mark_eV": -0.3}}, "states_at_the_fermi_level_per_eV_per_atom": 0.63, "mean_states_per_eV_per_atom_in_ranges_from_the_fermi_level": {"−1.5 to 0 eV": 0.53, "−0.3 to 0 eV": 0.65, "0 to 0.3 eV": 0.6, "0 to 1.5 eV": 0.47}, "shares_at_the_fermi_level_percent": {"Ga 4p": 43, "La 5d": 31, "Pd 4d": 11, "Ga 4s": 3, "La 4f": 3, "Ag 4d": 1, "the rest": 6}, "states_at_the_fermi_level_per_eV_per_atom_of_its_element": {"La 5d": 0.99, "La 4f": 0.094, "Pd 4d": 0.24, "Ag 4d": 0.09, "Ga 4s": 0.048, "Ga 4p": 0.69}}, "structure": {"cell": {"a": 4.418, "c": 10.232}, "sites": [["La", "2g", 0, 0.5, 0.2554], ["Pd", "1a", 0, 0, 0], ["Pd", "2g", 0, 0.5, 0.6258], ["Ag", "1b", 0.5, 0.5, 0], ["Ga", "1c", 0.5, 0.5, 0.5], ["Ga", "1d", 0, 0, 0.5], ["Ga", "2g", 0, 0.5, 0.869]], "relaxed_in": "r²SCAN", "starting_structure": "a calculated one from the Alexandria database"}, "ground_state": {"method": "r²SCAN", "program": "our DFT code", "energy_above_hull_meV_per_atom": 24, "magnetic_order": "none"}, "notes_on_the_results": {"notes": ["Within 1.5 eV of the Fermi level the density of states, per eV and atom and averaged over about 0.1 eV, is highest (0.69) at −0.30 eV. Within 1.5 eV of the Fermi level it is lowest (0.35) at the lower end of that range."]}, "run_times": {"this_property": ["Our DFT code, r²SCAN single point with density of states (10 atoms, 256 k-points, 1,575-point k-mesh for the density of states): 40 s on 16 vCPUs (AMD EPYC)."]}}